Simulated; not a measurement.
{"series": "The ions of Cu(SMe2)X, in the gas", "what_changes": "the ligand X", "about": "These values are gathered from the members' own records, and the series may have further members that aren't given here. A pair of members is compared in the methods that have both. The methods disagree on it if two put it in opposite orders, each by more than any stated margin, and it's otherwise too close to tell if one is within that margin. Signs are counted likewise. A percentage is null where the mean size is within the margin. Agreement between methods doesn't show that they're right.", "quantities": [{"quantity": "the vertical ionisation energy, in eV", "methods_and_checks": ["Single points in PySCF, in a triple-zeta basis with diffuse functions (quadruple zeta for CCSD(T)), on ωB97X-D3(BJ) structures, with a shared spin–orbit shift and, unless the value is vertical, zero-point energy. A member may never have been made. The check that follows covers only the members that are marked as within it. On 24 measured vertical ionisation energies of transition metals' compounds (d⁰ and d¹⁰ halides and oxides, metallocenes and two carbonyls), ωB97M-V is off by a mean of 0.22 eV (2.3%), which passes the limit of 5% that was set beforehand, as do its trends."], "members": [{"member": "CuCp(SMe2) (X = Cp)", "note": "The double hybrid lies 0.79 eV outside the other functionals' range for this value. Either side may be wrong, as where one determinant describes a species badly.", "ωB97M-V": 6.99, "PBE0-D3(BJ)": 6.86, "r²SCAN-D4": 6.78, "B2GP-PLYP-D3(BJ)": 7.78}, {"member": "CuCl(SMe2) (X = Cl)", "note": "ωB97M-V is 0.36 eV from CCSD(T) for this value, so the main value is unsure. The double hybrid lies 0.99 eV outside the other functionals' range for this value. Either side may be wrong, as where one determinant describes a species badly. Its own record has more doubts.", "ωB97M-V": 8.9, "PBE0-D3(BJ)": 8.68, "r²SCAN-D4": 8.52, "B2GP-PLYP-D3(BJ)": 9.89, "CCSD(T)": 9.27}, {"member": "Cu(acac)(SMe2) (X = acac, acetylacetonato)", "note": "The double hybrid lies 0.81 eV outside the other functionals' range for this value. Either side may be wrong, as where one determinant describes a species badly.", "ωB97M-V": 7.27, "PBE0-D3(BJ)": 7.01, "r²SCAN-D4": 6.83, "B2GP-PLYP-D3(BJ)": 8.09}, {"member": "Cu(nacnac)(SMe2) (X = nacnac, N,N'-dimethyl-2,4-pentanediiminato)", "note": "In the reference determinant of B2GP-PLYP-D3(BJ), Cu(nacnac)(SMe2)⁺ at the neutral's structure is a mixture of spins (⟨S²⟩ is 0.95, against 0.75 for a pure doublet), which makes B2GP-PLYP-D3(BJ) less sure.", "ωB97M-V": 6.22, "PBE0-D3(BJ)": 6.12, "r²SCAN-D4": 6.07, "B2GP-PLYP-D3(BJ)": 6.4}], "agreement": {"all methods": {"on_each_member's_sign": {"agree": 4, "disagree": 0}, "on_each_pair's_order": {"agree": 5, "disagree": 0, "too_close_to_tell": 1}}, "PBE0-D3(BJ) against ωB97M-V": {"on_each_member's_sign": {"agree": 4, "disagree": 0}, "on_each_pair's_order": {"agree": 6, "disagree": 0}, "mean_difference": -0.177, "mean_absolute_difference_as_percent_of_the_mean_size": 2.4, "mean_absolute_difference_in_changes_between_members_as_percent_of_their_mean_size": 6.9}, "r²SCAN-D4 against ωB97M-V": {"on_each_member's_sign": {"agree": 4, "disagree": 0}, "on_each_pair's_order": {"agree": 5, "disagree": 0, "too_close_to_tell": 1}, "mean_difference": -0.295, "mean_absolute_difference_as_percent_of_the_mean_size": 4.0, "mean_absolute_difference_in_changes_between_members_as_percent_of_their_mean_size": 12.5}, "B2GP-PLYP-D3(BJ) against ωB97M-V": {"on_each_member's_sign": {"agree": 4, "disagree": 0}, "on_each_pair's_order": {"agree": 6, "disagree": 0}, "mean_difference": 0.695, "mean_absolute_difference_as_percent_of_the_mean_size": 9.5, "mean_absolute_difference_in_changes_between_members_as_percent_of_their_mean_size": 29.6}}}, {"quantity": "the adiabatic ionisation energy, in eV", "methods_and_checks": ["Single points in PySCF, in a triple-zeta basis with diffuse functions (quadruple zeta for CCSD(T)), on ωB97X-D3(BJ) structures, with a shared spin–orbit shift and, unless the value is vertical, zero-point energy. A member may never have been made. Each ion has the lowest form that any start reached. Other isomers weren't searched for, and may lie lower. The check that follows covers only the members that are marked as within it. On 23 measured adiabatic ionisation energies of transition metals' compounds (small oxides, carbonyls, Cp compounds and three monofluorides), ωB97M-V is off by a mean of 0.22 eV (2.9%), which passes the limit of 5% that was set beforehand, as do its trends."], "members": [{"member": "CuCp(SMe2) (X = Cp)", "ωB97M-V": 6.85, "PBE0-D3(BJ)": 6.73, "r²SCAN-D4": 6.67, "B2GP-PLYP-D3(BJ)": 6.89}, {"member": "CuCl(SMe2) (X = Cl)", "note": "The double hybrid lies 0.78 eV outside the other functionals' range for this value. Either side may be wrong, as where one determinant describes a species badly.", "ωB97M-V": 8.81, "PBE0-D3(BJ)": 8.61, "r²SCAN-D4": 8.5, "B2GP-PLYP-D3(BJ)": 9.59, "CCSD(T)": 9.13}, {"member": "Cu(acac)(SMe2) (X = acac, acetylacetonato)", "note": "The double hybrid lies 0.67 eV outside the other functionals' range for this value. Either side may be wrong, as where one determinant describes a species badly.", "ωB97M-V": 6.71, "PBE0-D3(BJ)": 6.5, "r²SCAN-D4": 6.39, "B2GP-PLYP-D3(BJ)": 7.38}, {"member": "Cu(nacnac)(SMe2) (X = nacnac, N,N'-dimethyl-2,4-pentanediiminato)", "note": "In the reference determinant of B2GP-PLYP-D3(BJ), Cu(nacnac)(SMe2)⁺ is a mixture of spins (⟨S²⟩ is 0.92, against 0.75 for a pure doublet), which makes B2GP-PLYP-D3(BJ) less sure.", "ωB97M-V": 6.07, "PBE0-D3(BJ)": 6.0, "r²SCAN-D4": 5.97, "B2GP-PLYP-D3(BJ)": 6.26}], "agreement": {"all methods": {"on_each_member's_sign": {"agree": 4, "disagree": 0}, "on_each_pair's_order": {"agree": 5, "disagree": 1}}, "PBE0-D3(BJ) against ωB97M-V": {"on_each_member's_sign": {"agree": 4, "disagree": 0}, "on_each_pair's_order": {"agree": 6, "disagree": 0}, "mean_difference": -0.15, "mean_absolute_difference_as_percent_of_the_mean_size": 2.1, "mean_absolute_difference_in_changes_between_members_as_percent_of_their_mean_size": 6.0}, "r²SCAN-D4 against ωB97M-V": {"on_each_member's_sign": {"agree": 4, "disagree": 0}, "on_each_pair's_order": {"agree": 6, "disagree": 0}, "mean_difference": -0.228, "mean_absolute_difference_as_percent_of_the_mean_size": 3.2, "mean_absolute_difference_in_changes_between_members_as_percent_of_their_mean_size": 9.4}, "B2GP-PLYP-D3(BJ) against ωB97M-V": {"on_each_member's_sign": {"agree": 4, "disagree": 0}, "on_each_pair's_order": {"agree": 5, "disagree": 1}, "mean_difference": 0.42, "mean_absolute_difference_as_percent_of_the_mean_size": 5.9, "mean_absolute_difference_in_changes_between_members_as_percent_of_their_mean_size": 32.3}}}, {"quantity": "the adiabatic electron affinity, in eV", "methods_and_checks": ["Single points in PySCF, in a triple-zeta basis with diffuse functions (quadruple zeta for CCSD(T)), on ωB97X-D3(BJ) structures, with a shared spin–orbit shift and, unless the value is vertical, zero-point energy. A member may never have been made. Each ion has the lowest form that any start reached. Other isomers weren't searched for, and may lie lower. The check that follows covers only the members that are marked as within it. On 36 measured adiabatic electron affinities of transition metals' compounds (mostly oxides and carbonyls, with only two halides), ωB97M-V is off by a mean of 0.20 eV (9.8%), which passes the limit of 12% that was set beforehand, as do its trends."], "members": [{"member": "CuCp(SMe2) (X = Cp)", "note": "CuCp(SMe2)⁻ has 1 stretched or broken C–S bond (3.39 Å) and 1 new Cu–C contact at a bonding distance (1.98 Å). So this value isn't comparable with an intact ion's. That form came from a start with a ligand already split, which anions with most other ligands didn't have. The double hybrid lies 0.73 eV outside the other functionals' range for this value. Either side may be wrong, as where one determinant describes a species badly.", "ωB97M-V": 0.78, "PBE0-D3(BJ)": 0.82, "r²SCAN-D4": 1.04}, {"member": "CuCl(SMe2) (X = Cl)", "note": "CuCl(SMe2)⁻ has 1 stretched or broken C–S bond (3.33 Å) and 1 new Cu–C contact at a bonding distance (1.99 Å). So this value isn't comparable with an intact ion's. The double hybrid lies 0.74 eV outside the other functionals' range for this value. Either side may be wrong, as where one determinant describes a species badly.", "ωB97M-V": 1.07, "PBE0-D3(BJ)": 1.09, "r²SCAN-D4": 1.36, "B2GP-PLYP-D3(BJ)": 0.33, "CCSD(T)": 0.95}, {"member": "Cu(acac)(SMe2) (X = acac, acetylacetonato)", "note": "Cu(acac)(SMe2)⁻ has 1 stretched or broken C–S bond (3.20 Å) and 1 new Cu–C contact at a bonding distance (1.98 Å). So this value isn't comparable with an intact ion's. That form came from a start with a ligand already split, which anions with most other ligands didn't have. The double hybrid lies 0.75 eV outside the other functionals' range for this value. Either side may be wrong, as where one determinant describes a species badly.", "ωB97M-V": 0.77, "PBE0-D3(BJ)": 0.76, "r²SCAN-D4": 0.98, "B2GP-PLYP-D3(BJ)": 0.0}, {"member": "Cu(nacnac)(SMe2) (X = nacnac, N,N'-dimethyl-2,4-pentanediiminato)", "note": "Cu(nacnac)(SMe2)⁻ has 1 stretched or broken C–S bond (3.32 Å) and 1 new Cu–C contact at a bonding distance (2.01 Å). So this value isn't comparable with an intact ion's. That form came from a start with a ligand already split, which anions with most other ligands didn't have. The double hybrid lies 0.81 eV outside the other functionals' range for this value. Either side may be wrong, as where one determinant describes a species badly.", "ωB97M-V": 0.6, "PBE0-D3(BJ)": 0.56, "r²SCAN-D4": 0.76, "B2GP-PLYP-D3(BJ)": -0.25}]}, {"quantity": "the peak of the total cross section for ionisation by electrons, in Å²", "methods_and_checks": ["The binary-encounter-Bethe (BEB) model, on PySCF's Hartree–Fock orbitals with its threshold moved to DFT's ionisation energy, or on G₀W₀'s levels from ωB97X-D3(BJ). Both have core potentials beyond Ne. On 1 measured peak cross section of a transition metal's compound, BEB on Hartree–Fock's levels is off by 0.30 Å² (2.0%), but that is too few to judge."], "members": [{"member": "CuCp(SMe2) (X = Cp)", "BEB on Hartree–Fock's levels": 22.4, "BEB on G₀W₀'s levels": 26.1}, {"member": "CuCl(SMe2) (X = Cl)", "BEB on Hartree–Fock's levels": 14.7, "BEB on G₀W₀'s levels": 16.2}, {"member": "Cu(acac)(SMe2) (X = acac, acetylacetonato)", "BEB on Hartree–Fock's levels": 25.2, "BEB on G₀W₀'s levels": 30.5}, {"member": "Cu(nacnac)(SMe2) (X = nacnac, N,N'-dimethyl-2,4-pentanediiminato)", "BEB on Hartree–Fock's levels": 32.5, "BEB on G₀W₀'s levels": 39.2}], "agreement": {"BEB on G₀W₀'s levels against BEB on Hartree–Fock's levels": {"on_each_member's_sign": {"agree": 4, "disagree": 0}, "on_each_pair's_order": {"agree": 6, "disagree": 0}, "mean_difference": 4.3, "mean_absolute_difference_as_percent_of_the_mean_size": 18.1, "mean_absolute_difference_in_changes_between_members_as_percent_of_their_mean_size": 30.6}}}, {"quantity": "the mean static electronic polarisability, in Å³", "methods_and_checks": ["ωB97M-V without its VV10 term, in PySCF, with all electrons in x2c-TZVPPall and diffuse functions. The polarisability is the electronic part alone, from the dipole in small static fields. The check that follows covers only the members that are marked as within it. On 16 measured polarisabilities (of hydrides, halides, three metallocenes and OsO4), ωB97M-V is off by a mean of 0.31 Å³ (3.6%), which passes the limit of 6% that was set beforehand, as do its trends."], "members": [{"member": "CuCp(SMe2) (X = Cp)", "ωB97M-V": 18.7}, {"member": "CuCl(SMe2) (X = Cl)", "ωB97M-V": 12.7}, {"member": "Cu(acac)(SMe2) (X = acac, acetylacetonato)", "ωB97M-V": 21.3}, {"member": "Cu(nacnac)(SMe2) (X = nacnac, N,N'-dimethyl-2,4-pentanediiminato)", "ωB97M-V": 27.4}]}]}